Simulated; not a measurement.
{"formula": "C9H7NO2", "space_group": "P2_1", "property": "Bader charges", "method": {"name": "r²SCAN+rVV10, with Bader's analysis of the density", "program": "our DFT code", "known_error": "In our tests on over 100 crystals, our DFT code's and VASP's mean charges of an element differed by 0.01 e in the median, and by about 0.3 e at most, in perchlorates, where our DFT code's match a calculation with all the electrons."}, "notes": ["Sites are numbered by element in the order of the structure's list, and are given only where an element's atoms differ by 0.05 e or more.", "A Bader charge is not an oxidation state: in a salt it's usually smaller, and in an alloy it also counts how the atoms share the space.", "Our own script averages the atoms' charges, and gives any maximum of the density on a bond between two like atoms of a non-metal or metalloid to those atoms.", "The remaining notes are on the crystal's structure and ground state.", "In a crystal of molecules, the gap in r²SCAN+rVV10 was typically 35 to 45% narrower than by G₀W₀ in our tests."], "caution": "The crystal's structure or ground state is in some doubt; see the notes after the results.", "structure": {"cell": {"a": 3.738, "b": 7.856, "c": 12.067, "beta": 96}, "sites": [["C", "2a", -0.0073, 0, 0.2151], ["C", "2a", -0.0139, 0.101, 0.3103], ["C", "2a", 0.1402, 0.5368, 0.5934], ["C", "2a", 0.1308, 0.3348, 0.7789], ["C", "2a", 0.1673, 0.1985, 0.8641], ["C", "2a", 0.2669, 0.37, 0.5884], ["C", "2a", 0.26, 0.2713, 0.6827], ["C", "2a", 0.3918, 0.0955, 0.7062], ["C", "2a", 0.445, 0.9102, 0.8774], ["H", "2a", 0.0874, 0.0487, 0.1392], ["H", "2a", 0.0812, 0.2316, 0.3102], ["H", "2a", 0.1447, 0.6172, 0.5207], ["H", "2a", 0.2239, 0.8512, 0.9152], ["H", "2a", 0.3715, 0.3232, 0.5138], ["H", "2a", 0.3454, 0.4443, 0.0567], ["H", "2a", 0.4485, 0.3216, 0.1801], ["O", "2a", 0.0812, 0.1979, 0.9586], ["O", "2a", 0.462, 0.4982, 0.3531], ["N", "2a", 0.3254, 0.0609, 0.8155]], "relaxed_in": "r²SCAN+rVV10", "starting_structure": "a measured one from the Crystallography Open Database"}, "values": {"mean_charges_e": {"C": 0.35, "H": 0.09, "O": -1.21, "N": -1.29}, "charges_of_unlike_sites_e": {"C1": -0.01, "C2": -0.03, "C3": -0.01, "C4": -0.05, "C5": 1.47, "C6": 0.0, "C7": -0.05, "C8": 1.48, "C9": 0.32}, "mean_basin_volumes_Å3": {"C": 9.4, "H": 6.1, "O": 18.4, "N": 11.2}}, "ground_state": {"method": "r²SCAN+rVV10", "program": "our DFT code", "energy_above_hull_meV_per_atom": 189, "magnetic_order": "none"}, "notes_on_the_results": {"notes": ["The remaining notes are on the crystal's structure and ground state.", "Its volume ends 11% smaller and its cell's a ends 7% shorter than in the measured structure from which it began. The calculation leaves out thermal and zero-point expansion."]}, "run_times": {"this_property": ["Our DFT code, r²SCAN+rVV10 single point with Bader charges (38 atoms, 120 k-points): 26 s on 16 vCPUs (Intel Xeon)."]}}